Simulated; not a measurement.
{"formula": "Sr(NO3)2", "space_group": "Fdd2", "property": "infrared spectrum", "method": {"name": "r²SCAN, from the harmonic vibrations at Γ and the Born charges", "program": "dft", "known_error": "In our tests of r²SCAN on 200 measured infrared and Raman lines of 41 crystals, half of the frequencies were within 1.6% and nine in ten within 7%, soft ones worst, but no intensity was compared with a measurement."}, "notes": ["By symmetry, the optical modes are 13A2, seen in Raman spectra alone; and 12A1 + 13B1 + 13B2, seen in both Raman and infrared spectra.", "Only a few kinds of bond are examined in naming a mode's motion, so it may also stretch others.", "The lines are at their harmonic, transverse frequencies. Stability away from Γ wasn't calculated. Intensities are areas, averaged over directions and for a mole of the formula as it's written. A relative one has the largest as 100, and is null where symmetry forbids the line. Brackets give the direction of the field that is absorbed. Only the main shares of the kinetic energy are given.", "The remaining notes are on the crystal's structure and ground state.", "The gap in r²SCAN is typically 20 to 30% too narrow, by our tests."], "caution": "Some of these results are doubtful; see the notes after them.", "structure": {"cell": {"a": 11.276, "b": 12.289, "c": 6.965}, "sites": [["Sr", "8a", 0, 0, 0], ["N", "16b", 0.0265, 0.215, 0.6307], ["O", "16b", 0.0186, 0.3642, 0.2162], ["O", "16b", 0.0352, 0.1994, 0.1182], ["O", "16b", 0.1235, 0.4601, 0.8096]], "relaxed_in": "r²SCAN", "starting_structure": "a calculated one from the Alexandria database"}, "values": {"infrared_active_lines": 38, "strongest_line_cm-1": 1364, "its_intensity_km_per_mol": 1670, "total_intensity_km_per_mol": 4644, "highest_polar_longitudinal_frequency_cm-1": 1546, "lines": [{"frequency_cm-1": 40, "symmetry": "B1 (∥ a)", "relative_intensity": 2, "raman_active": true, "kinetic_energy": "O 58%, Sr 38%"}, {"frequency_cm-1": 48, "symmetry": "B2 (∥ b)", "relative_intensity": 0, "raman_active": true, "kinetic_energy": "O 79%, Sr 19%", "motion": "turns NO₃ groups"}, {"frequency_cm-1": 70, "symmetry": "A1 (∥ c)", "relative_intensity": 0, "raman_active": true, "kinetic_energy": "O 87%"}, {"frequency_cm-1": 70, "symmetry": "A2", "relative_intensity": null, "raman_active": true, "kinetic_energy": "O 73%, Sr 16%"}, {"frequency_cm-1": 72, "symmetry": "B1 (∥ a)", "relative_intensity": 0, "raman_active": true, "kinetic_energy": "O 93%", "motion": "turns NO₃ groups"}, {"frequency_cm-1": 78, "symmetry": "A2", "relative_intensity": null, "raman_active": true, "kinetic_energy": "O 67%, N 17%, Sr 15%", "motion": "shifts NO₃ groups"}, {"frequency_cm-1": 80, "symmetry": "B2 (∥ b)", "relative_intensity": 0, "raman_active": true, "kinetic_energy": "O 88%", "motion": "turns NO₃ groups"}, {"frequency_cm-1": 98, "symmetry": "B1 (∥ a)", "relative_intensity": 0, "raman_active": true, "kinetic_energy": "O 67%, Sr 21%"}, {"frequency_cm-1": 104, "symmetry": "B2 (∥ b)", "relative_intensity": 0, "raman_active": true, "kinetic_energy": "Sr 53%, O 46%"}, {"frequency_cm-1": 107, "symmetry": "A1 (∥ c)", "relative_intensity": 1, "raman_active": true, "kinetic_energy": "O 78%"}, {"frequency_cm-1": 126, "symmetry": "A2", "relative_intensity": null, "raman_active": true, "kinetic_energy": "O 91%", "motion": "turns NO₃ groups"}, {"frequency_cm-1": 127, "symmetry": "B2 (∥ b)", "relative_intensity": 0, "raman_active": true, "kinetic_energy": "O 78%"}, {"frequency_cm-1": 136, "symmetry": "A1 (∥ c)", "relative_intensity": 2, "raman_active": true, "kinetic_energy": "O 77%"}, {"frequency_cm-1": 138, "symmetry": "B2 (∥ b)", "relative_intensity": 6, "raman_active": true, "kinetic_energy": "Sr 47%, O 45%"}, {"frequency_cm-1": 138, "symmetry": "B1 (∥ a)", "relative_intensity": 0, "raman_active": true, "kinetic_energy": "O 80%", "motion": "turns NO₃ groups"}, {"frequency_cm-1": 140, "symmetry": "A2", "relative_intensity": null, "raman_active": true, "kinetic_energy": "Sr 59%, O 34%"}, {"frequency_cm-1": 148, "symmetry": "A2", "relative_intensity": null, "raman_active": true, "kinetic_energy": "O 91%", "motion": "turns NO₃ groups"}, {"frequency_cm-1": 151, "symmetry": "B1 (∥ a)", "relative_intensity": 5, "raman_active": true, "kinetic_energy": "O 47%, Sr 46%"}, {"frequency_cm-1": 155, "symmetry": "B1 (∥ a)", "relative_intensity": 1, "raman_active": true, "kinetic_energy": "O 76%, Sr 16%"}, {"frequency_cm-1": 160, "symmetry": "A1 (∥ c)", "relative_intensity": 2, "raman_active": true, "kinetic_energy": "O 80%"}, {"frequency_cm-1": 168, "symmetry": "A1 (∥ c)", "relative_intensity": 0, "raman_active": true, "kinetic_energy": "O 97%", "motion": "turns NO₃ groups"}, {"frequency_cm-1": 181, "symmetry": "A2", "relative_intensity": null, "raman_active": true, "kinetic_energy": "O 83%"}, {"frequency_cm-1": 182, "symmetry": "B2 (∥ b)", "relative_intensity": 0, "raman_active": true, "kinetic_energy": "O 85%", "motion": "shifts NO₃ groups"}, {"frequency_cm-1": 193, "symmetry": "A2", "relative_intensity": null, "raman_active": true, "kinetic_energy": "O 93%", "motion": "turns NO₃ groups"}, {"frequency_cm-1": 206, "symmetry": "B1 (∥ a)", "relative_intensity": 2, "raman_active": true, "kinetic_energy": "O 66%, Sr 20%", "motion": "shifts NO₃ groups"}, {"frequency_cm-1": 213, "symmetry": "A1 (∥ c)", "relative_intensity": 4, "raman_active": true, "kinetic_energy": "O 70%, Sr 16%", "motion": "shifts NO₃ groups"}, {"frequency_cm-1": 222, "symmetry": "B2 (∥ b)", "relative_intensity": 3, "raman_active": true, "kinetic_energy": "O 67%, Sr 21%"}, {"frequency_cm-1": 711, "symmetry": "B2 (∥ b)", "relative_intensity": 0, "raman_active": true, "kinetic_energy": "O 93%", "motion": "bends NO₃ groups"}, {"frequency_cm-1": 712, "symmetry": "A1 (∥ c)", "relative_intensity": 0, "raman_active": true, "kinetic_energy": "O 94%", "motion": "bends NO₃ groups"}, {"frequency_cm-1": 719, "symmetry": "B1 (∥ a)", "relative_intensity": 0, "raman_active": true, "kinetic_energy": "O 93%", "motion": "bends NO₃ groups"}, {"frequency_cm-1": 722, "symmetry": "A2", "relative_intensity": null, "raman_active": true, "kinetic_energy": "O 93%", "motion": "bends NO₃ groups"}, {"frequency_cm-1": 753, "symmetry": "B1 (∥ a)", "relative_intensity": 0, "raman_active": true, "kinetic_energy": "O 92%", "motion": "bends NO₃ groups"}, {"frequency_cm-1": 754, "symmetry": "B2 (∥ b)", "relative_intensity": 0, "raman_active": true, "kinetic_energy": "O 91%", "motion": "bends NO₃ groups"}, {"frequency_cm-1": 755, "symmetry": "A1 (∥ c)", "relative_intensity": 0, "raman_active": true, "kinetic_energy": "O 90%", "motion": "bends NO₃ groups"}, {"frequency_cm-1": 756, "symmetry": "A2", "relative_intensity": null, "raman_active": true, "kinetic_energy": "O 89%", "motion": "bends NO₃ groups"}, {"frequency_cm-1": 810, "symmetry": "A1 (∥ c)", "relative_intensity": 1, "raman_active": true, "kinetic_energy": "N 76%, O 24%", "motion": "bends NO₃ groups"}, {"frequency_cm-1": 813, "symmetry": "A2", "relative_intensity": null, "raman_active": true, "kinetic_energy": "N 75%, O 25%", "motion": "bends NO₃ groups"}, {"frequency_cm-1": 816, "symmetry": "B1 (∥ a)", "relative_intensity": 0, "raman_active": true, "kinetic_energy": "N 76%, O 24%", "motion": "bends NO₃ groups"}, {"frequency_cm-1": 818, "symmetry": "B2 (∥ b)", "relative_intensity": 0, "raman_active": true, "kinetic_energy": "N 76%, O 24%", "motion": "bends NO₃ groups"}, {"frequency_cm-1": 1104, "symmetry": "B1 (∥ a)", "relative_intensity": 1, "raman_active": true, "kinetic_energy": "O 99%", "motion": "stretches N–O symmetrically"}, {"frequency_cm-1": 1106, "symmetry": "A2", "relative_intensity": null, "raman_active": true, "kinetic_energy": "O 99%", "motion": "stretches N–O symmetrically"}, {"frequency_cm-1": 1109, "symmetry": "B2 (∥ b)", "relative_intensity": 0, "raman_active": true, "kinetic_energy": "O 99%", "motion": "stretches N–O symmetrically"}, {"frequency_cm-1": 1111, "symmetry": "A1 (∥ c)", "relative_intensity": 0, "raman_active": true, "kinetic_energy": "O 99%", "motion": "stretches N–O symmetrically"}, {"frequency_cm-1": 1351, "symmetry": "A1 (∥ c)", "relative_intensity": 6, "raman_active": true, "kinetic_energy": "N 71%, O 29%", "motion": "stretches N–O antisymmetrically"}, {"frequency_cm-1": 1364, "symmetry": "B2 (∥ b)", "relative_intensity": 100, "raman_active": true, "kinetic_energy": "N 71%, O 29%", "motion": "stretches N–O antisymmetrically"}, {"frequency_cm-1": 1375, "symmetry": "A2", "relative_intensity": null, "raman_active": true, "kinetic_energy": "N 70%, O 30%", "motion": "stretches N–O antisymmetrically"}, {"frequency_cm-1": 1414, "symmetry": "B1 (∥ a)", "relative_intensity": 16, "raman_active": true, "kinetic_energy": "N 70%, O 30%", "motion": "stretches N–O antisymmetrically"}, {"frequency_cm-1": 1462, "symmetry": "B1 (∥ a)", "relative_intensity": 84, "raman_active": true, "kinetic_energy": "N 71%, O 29%", "motion": "stretches N–O antisymmetrically"}, {"frequency_cm-1": 1469, "symmetry": "A1 (∥ c)", "relative_intensity": 36, "raman_active": true, "kinetic_energy": "N 70%, O 30%", "motion": "stretches N–O antisymmetrically"}, {"frequency_cm-1": 1470, "symmetry": "A2", "relative_intensity": null, "raman_active": true, "kinetic_energy": "N 70%, O 30%", "motion": "stretches N–O antisymmetrically"}, {"frequency_cm-1": 1477, "symmetry": "B2 (∥ b)", "relative_intensity": 2, "raman_active": true, "kinetic_energy": "N 70%, O 30%", "motion": "stretches N–O antisymmetrically"}]}, "ground_state": {"method": "r²SCAN", "program": "dft", "energy_above_hull_meV_per_atom": 29, "magnetic_order": "none"}, "notes_on_the_results": {"notes": ["The second strongest line, at 1462 cm⁻¹, is 84% as strong as the strongest, so a small error could make them change places.", "The Born charges, as means over directions and each element's atoms, are 2.74 for Sr, 2.00 for N and −1.12 for O. A line's dipole needn't follow from the mean Born charges, since their principal values run from 0.20 to 3.01 for N and from −2.25 to −0.32 for O.", "The remaining notes are on the crystal's structure and ground state.", "The crystal lies 29 meV per atom above another structure of this formula, a measured one (COD 9011344) in space group Pa-3."]}, "run_times": {"this_property": ["r²SCAN DFPT Γ-point phonons, permittivity and Born charges with their ground state (18 atoms, 45 k-points, further k-points of its own for the field's response): 26 s on 16 vCPUs (AMD EPYC)."]}}